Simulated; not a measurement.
{"formula": "Ba2LaCr2TaO8", "space_group": "P4/mmm", "property": "band gap and magnetic moments under pressure", "method": {"name": "r²SCAN+U (U = 1 eV on Cr), from cells of slightly less and more volume with the shape and atoms relaxed, at 0 K", "program": "dft", "known_error": "In our tests of r²SCAN on nine mostly stiff crystals without moments, the gap's dE/d ln V was on average 1.0 eV from the measured one and its dE/dP 7 meV per GPa, though a soft crystal's error per GPa can be many times that, and those tests say nothing of a magnet's slopes."}, "notes": ["The slopes leave out spin–orbit coupling, which can change them.", "The remaining notes are on the crystal's structure and ground state.", "In our tests on oxides, the gap in r²SCAN with a U missed measured ones by 0.5 eV on average, and was about as often too wide as too narrow.", "r²SCAN+U can choose the wrong magnetic order, or give one to a crystal that really has none."], "caution": "The crystal's structure or ground state is in some doubt; see the notes after the results.", "values": {"gap_slope_with_pressure_meV_per_GPa": -54.5, "gap_slope_with_log_volume_eV": 7.14, "least_direct_gap_slope_with_log_volume_eV": 7.14, "log_moment_slope_with_log_volume": 0.42, "hydrostatic_bulk_modulus_GPa": 131}, "structure": {"cell": {"a": 4.01, "c": 11.909}, "sites": [["Ba", "2g", 0, 0, 0.3072], ["La", "1a", 0, 0, 0], ["Cr", "2h", 0.5, 0.5, 0.1409], ["Ta", "1d", 0.5, 0.5, 0.5], ["O", "2e", 0, 0.5, 0.5], ["O", "2h", 0.5, 0.5, 0.3355], ["O", "4i", 0, 0.5, 0.135]], "relaxed_in": "r²SCAN+U (U = 1 eV on Cr)", "starting_structure": "a calculated one from the Open Quantum Materials Database"}, "ground_state": {"method": "r²SCAN+U", "program": "dft", "energy_above_hull_meV_per_atom": 34, "band_gap_eV": 0.34, "band_gap_with_spin_orbit_eV": 0.33, "magnetic_order": "antiferromagnetic"}, "notes_on_the_results": {"notes": ["With 1% less and more volume (steps of 0.01 in ln V), and the shape and atoms relaxed, in the same magnetic order, the pressure changes by +1.35 and −1.27 GPa, which is a bulk modulus of 131 GPa. Each 1% of volume changes a by 0.21% and c by 0.57%.", "The r²SCAN+U gap changes by −69 meV when squeezed and by +74 meV when stretched, so dE/d ln V is 7.14 eV and dE/dP is −54.5 meV per GPa.", "The gap stays direct, so the least direct gap has nearly the same slope.", "The integral of the spin density's size, which is 0.53 μB per atom, changes by −0.42% when squeezed and by +0.41% when stretched, so d ln m/d ln V is 0.42.", "The remaining notes are on the crystal's structure and ground state.", "The lowest calculated mixture of competing phases rests on the fitted energy of Cr, with which that metal's compounds are usually off by 0.1 eV for each of its atoms, and seldom by over 0.3. Alloys and other metal-rich compounds of Cr are left out in r²SCAN+U, and one of them might lower the mixture."]}, "run_times": {"this_property": ["r²SCAN+U relaxation in a fixed cell, 5 runs (28 atoms, 100 k-points, spin-polarised): from 12 s (1 step) to 1.8 min (5 steps) on 16 vCPUs, summing to 4.9 min.", "r²SCAN+U single point with band energies, 3 runs (28 atoms, 100 k-points, bands at 46 k-points, spin-polarised): 45 to 83 s each on 16 vCPUs (Intel Xeon), summing to 2.9 min.", "Together these used 2.1 vCPU-hours."]}}